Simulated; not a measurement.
{"formula": "SbPS", "space_group": "P1", "property": "second-order optical susceptibility", "method": {"name": "r²SCAN perturbation theory to third order, for the electrons at low frequency with the ions held, on the structure from r²SCAN+rVV10", "program": "The DFT code, with our own scripts for the figures over directions", "known_error": "In our tests on CdTe, ZnGeP₂, GaAs and ZnO, whose gaps in r²SCAN are under 1.5 eV, the largest entries were 1.2, 1.2, 1.35 and 3.2 times those measured with infrared light (ZnO's by Zu et al., arXiv:2304.14532), and a smaller entry was far rougher."}, "notes": ["The response has local fields but no excitons, and keeps r²SCAN's own gap, which is about 1.4 eV on its k-mesh, though a mesh can miss the band edges.", "d is half of χ⁽²⁾, in Voigt's notation with x along a and y in the plane of a and b. Symmetry, and Kleinman's at low frequency, gives the entries that aren't listed, and all change sign in the inverted crystal.", "A powder's d is Kurtz and Perry's root mean square over orientations, which ignores phase matching. The largest d is a size, without its sign.", "Miller's ratio is the powder's d over the cube of the mean linear susceptibility.", "The values leave out spin–orbit coupling.", "The remaining notes are on the crystal's structure and ground state.", "Without spin–orbit coupling, a narrow gap in r²SCAN+rVV10 of a compound of Sb, Te, Hg or Tl can be too wide as well as too narrow.", "With spin–orbit coupling a gap in r²SCAN+rVV10 is usually too narrow, so it needn't be nearer the real one than the gap without."], "values": {"powder_d_pm_per_V": 38.5, "largest_d_with_pump_and_harmonic_polarised_alike_pm_per_V": 62.6, "light_polarised_for_that_d": "at θ = 15° from z and φ = −104° from x", "d_pm_per_V": {"d33": -59.3, "d11": 32.3, "d12": -27.2, "d31": 22.5, "d32": -15.7, "d14": -14.2, "d22": 12.1, "d16": -11.2, "d23": 7.2, "d13": 1.89}, "refractive_indices_for_light_polarised": {"at θ = 63° from z and φ = 64° from x": 2.901, "at θ = 55° from z and φ = 175° from x": 3.101, "at θ = 47° from z and φ = −55° from x": 3.256}, "miller_ratio_pm_per_V": 0.062}, "structure": {"cell": {"a": 4.489, "b": 5.97, "c": 6.782, "alpha": 107.88, "beta": 91.25, "gamma": 112.28}, "sites": [["Sb", "1a", 0, 0, 0], ["Sb", "1a", 0.4163, 0.5598, 0.733], ["P", "1a", 0.0451, 0.5843, 0.0148], ["P", "1a", 0.4381, 0.703, 0.2799], ["S", "1a", 0.1951, 0.7753, 0.542], ["S", "1a", 0.7427, 0.0888, 0.3142]], "relaxed_in": "r²SCAN+rVV10", "starting_structure": "a calculated one from the Alexandria database"}, "ground_state": {"method": "r²SCAN+rVV10", "program": "dft", "energy_above_hull_meV_per_atom": 116, "magnetic_order": "none"}, "run_times": {"this_property": ["r²SCAN DFPT Raman tensors and χ⁽²⁾ with their ground state (6 atoms, 80 k-points, 616-point k-mesh for the density and further k-points of its own for the field's response): 28 min on 16 vCPUs (Intel Xeon)."]}}